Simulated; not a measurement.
{"formula": "Y3ScSe6", "space_group": "R-3", "property": "refractive index and optical absorption", "method": {"name": "r²SCAN+rVV10 by independent particles, moved to HSE06's gap, without excitons, local fields, phonons or spin–orbit coupling", "program": "dft", "known_error": "In our tests on 54 crystals with direct gaps over 1.2 eV, it missed the refractive index measured below the gap by 3% on average, while Abbe numbers were about a quarter too high, and absorption near the edge was often only half the measured."}, "notes": ["The onsets share the error of HSE06's gap. In our tests on 150 semiconductors to which it gave 1 to 4 eV, HSE06 missed the measured gap by 0.3 eV on average, and was up to about 1 eV too narrow in ionic ones.", "The remaining notes are on the crystal's structure and ground state.", "The gap in r²SCAN+rVV10 is typically 20 to 30% too narrow, by our tests."], "caution": "Some of these results are doubtful; see the notes after them.", "structure": {"cell": {"a": 11.706, "c": 13.979}, "sites": [["Y", "18f", 0.0534, 0.2726, 0.2001], ["Sc", "3a", 0, 0, 0], ["Sc", "3b", 0, 0, 0.5], ["Se", "18f", 0.0176, 0.2027, 0.396], ["Se", "18f", 0.0323, 0.1931, 0.8826]], "relaxed_in": "r²SCAN+rVV10", "starting_structure": "a calculated one from the Alexandria database"}, "values": {"refractive_index_at_long_wavelengths": 2.52, "electronic_permittivity": 6.37, "refractive_index_at_589_nm": 2.72, "refractive_index_at_589_nm_by_polarisation": {"across c": 2.74, "along c": 2.69}, "birefringence_at_long_wavelengths": 0.044, "birefringence_at_589_nm": 0.048, "abbe_number": 9.1, "onset_of_direct_absorption_at_1_per_μm_eV": 3.01, "onset_above_band_gap_eV": 0.08, "onset_of_direct_absorption_at_10_per_μm_eV": 3.28, "direct_absorption_at_589_nm_per_μm": 0, "efficiency_of_an_ideal_solar_cell_0.5_μm_thick_by_direct_absorption_percent": 4.2}, "ground_state": {"method": "r²SCAN+rVV10", "program": "dft", "energy_above_hull_meV_per_atom": 42, "magnetic_order": "none"}, "notes_on_the_results": {"notes": ["Every transition is moved up by 0.58 eV, which makes the least direct gap 2.98 eV, as in HSE06. The band gap in HSE06 is 2.94 eV, and without phonons nothing is absorbed between the two.", "The transition across r²SCAN+rVV10's least direct gap, at Γ, is weak: its Kane energy 2|p|²/m is 0.42 eV, as a mean over polarisations (0.26 across c and 0.73 along c). Several states lie at each end, and the Kane energy is summed over those at one end. The first transition at that point whose mean Kane energy is 1 eV or more lies 0.21 eV higher.", "Some polarisation reaches 1 per μm at 2.98 eV, and at 3.15 eV all of them do, a spread of 0.16 eV. By axis, it is first reached at 3.15 eV across c and 2.98 eV along c.", "Up to 10 eV, the mean ε₂, smoothed by 0.1 eV, has peaks of 8.9 at 4.7 eV and 8.4 at 6.5 eV.", "Sunlight (AM1.5G) offers 2.2 mA/cm² above the band gap of 2.94 eV, of which a film 500 nm thick on a mirror, with no reflection at its front, absorbs 1.7. With only the radiative loss of a perfect absorber with that gap, a film's efficiency would be 4.2%.", "Spin–orbit coupling, which is left out, narrows the least direct gap by 0.13 eV, and may move the onsets by as much."]}, "run_times": {"this_property": ["HSE06 single point with band energies (20 atoms, 3×3×3 k-mesh, bands at 4 k-points): 55 s on 16 vCPUs (AMD EPYC).", "r²SCAN+rVV10 single point with independent-particle optics (20 atoms, 32 k-points, 279 bands, k·p interpolation between the k-points): 2.2 min on 4 vCPUs (AMD EPYC).", "r²SCAN+rVV10 single point with independent-particle optics (20 atoms, 32 k-points, 1 k-point for the optics, 77 empty bands): 47 s on 4 vCPUs (AMD EPYC).", "Together these used 27 vCPU-minutes."]}}